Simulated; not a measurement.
{"material": "amorphous Zr₉₃La₇ oxide", "nominal_atomic_percent": {"La": 2.36, "O": 66.27, "Zr": 31.37}, "how_its_cells_were_made": "The learned potential PET-MAD-S 1.6 cooled 6 melts of about 100 atoms (starting temperature 3600 to 4200 K) at 79 to 92 K/ps, with its pressure corrected to DFT's, to 45% of their starting temperature, and then to 300 K in a few ps. VASP, in r²SCAN+rVV10 without spin, then relaxed each glass's atoms and volume at 0 K. Springs kept the hot anions from pairing. So fast a quench leaves more disorder than a real glass has, and the composition may really crystallise or unmix.", "cell": "Number 5 of 6. One cell's values scatter about the glass's.", "atoms_in_the_cell": {"La": 2, "O": 67, "Zr": 32}, "structure": {"method": "A learned potential's quench, last relaxed in r²SCAN+rVV10 by our DFT code.", "cubic_cell_side_angstrom": 10.886, "positions_angstrom": {"La": [[3.85, 7.23, 1.28], [9.93, 4.18, 3.74]], "O": [[4.34, 4.38, 4.73], [4.95, 5.88, 9.96], [5.51, 8.42, 10.3], [7.92, 10.61, 9.28], [5.8, 7.92, 2.59], [8.1, 8.98, 1.75], [5.89, 10.79, 2.79], [6.26, 1.15, 8.04], [2.92, 4.51, 10.09], [10.67, 9.72, 8.61], [3.68, 2.96, 1.29], [5.07, 1.8, 5.71], [8.11, 7.92, 10.05], [0.72, 7.33, 5.68], [0.28, 0.68, 2.57], [7.19, 8.4, 7.69], [3.04, 10.06, 10.73], [4.28, 4.66, 7.48], [1.06, 4.68, 5.22], [5.2, 2.31, 3.19], [2.9, 2.19, 7.43], [3.45, 7.0, 5.39], [0.99, 7.04, 8.37], [6.91, 5.93, 7.32], [4.16, 2.22, 9.7], [6.77, 3.42, 6.62], [6.19, 3.48, 9.13], [1.91, 1.54, 10.76], [7.93, 0.52, 0.8], [2.88, 7.48, 10.05], [0.42, 10.25, 5.37], [9.68, 7.6, 7.37], [1.16, 3.4, 2.65], [10.39, 6.39, 0.14], [6.44, 2.72, 0.73], [8.47, 0.16, 3.39], [3.12, 10.01, 4.88], [9.78, 4.98, 8.55], [8.86, 0.64, 6.94], [10.54, 2.22, 5.19], [0.04, 6.27, 3.08], [5.75, 10.2, 5.27], [8.48, 5.72, 1.78], [8.24, 7.46, 3.84], [0.34, 3.59, 10.39], [5.01, 9.88, 7.74], [7.83, 2.77, 3.73], [10.62, 9.1, 2.92], [7.69, 5.31, 9.87], [8.25, 9.46, 5.52], [9.52, 3.22, 1.44], [4.52, 7.27, 7.79], [2.65, 2.11, 4.59], [1.57, 4.47, 7.75], [6.01, 7.7, 5.41], [10.31, 8.9, 0.38], [5.41, 5.27, 1.64], [3.08, 0.31, 2.49], [2.89, 5.55, 2.74], [9.2, 5.41, 5.9], [5.58, 0.15, 10.78], [2.57, 9.13, 7.47], [2.27, 8.22, 2.94], [10.32, 0.77, 10.84], [6.68, 5.32, 4.58], [0.45, 1.9, 7.96], [8.66, 2.53, 9.27]], "Zr": [[5.03, 5.87, 6.01], [3.01, 5.94, 8.71], [6.16, 3.31, 4.74], [0.68, 8.88, 6.95], [3.78, 9.1, 9.21], [1.46, 2.8, 6.08], [7.93, 4.21, 8.08], [4.94, 4.04, 10.83], [9.93, 0.81, 8.85], [1.8, 6.57, 4.09], [3.17, 3.57, 3.11], [6.79, 6.18, 2.77], [8.08, 7.26, 6.04], [3.74, 0.88, 0.55], [7.06, 10.3, 7.21], [7.11, 9.54, 0.01], [0.04, 5.73, 6.99], [7.03, 1.56, 2.31], [0.46, 2.32, 1.13], [4.4, 0.61, 4.21], [2.0, 2.86, 9.22], [4.31, 8.84, 6.13], [4.9, 2.61, 7.63], [1.56, 10.06, 3.44], [9.73, 10.49, 1.57], [9.62, 0.42, 5.1], [9.77, 7.43, 1.95], [6.5, 6.92, 9.11], [7.05, 9.27, 3.75], [10.13, 7.84, 9.54], [9.46, 4.62, 10.78], [6.89, 1.59, 9.91]]}}, "density": {"method": "The volume that VASP's r²SCAN+rVV10 gave after the learned potential's quench.", "known_error": "It was 4% from the measured density (root mean square) in 45 oxide glasses and dense films.", "g_per_cm3": 5.5}, "thermal_conductivity": {"method": "Calculated by the harmonic theory of Allen and Feldman, in r²SCAN+rVV10 without spin, by our plane-wave PAW DFT code. That relaxed the cell's atoms again at its volume, to 0.003 eV/Å, and found its force constants by perturbation theory, at 500 eV and Γ. They were interpolated to 4×4×4 wavevectors, with the long-ranged forces of the Born charges. A mode's diffusivity sums its couplings to the others by the heat flux, and we gave that sum's delta function a Gaussian's standard deviation of 1.1 meV, which is four spacings of the lower half of the modes. The modes have Bose–Einstein statistics, and the structure is frozen at every temperature. Anharmonicity, the long free paths of sound waves, any electrons' heat and a film's interfaces are left out.", "known_error": "It usually reads low, and it failed its check on films. For about 55 bulk oxide glasses at room temperature, it gave a median 0.8 of the measured value, and 0.65 to 1.1 for eight in ten. About a quarter of those were measured as diffusivities, which we multiplied by our own heat capacities. For 19 oxide and nitride films the median was 0.8 too, but that range was 0.5 to 1.6, and it predicted the changes between one laboratory's films no better than assuming none. In–Zn and In–Ga–Zn oxides read 0.45 to 0.75, and no oxide of Hf or Zr could be checked. Other temperatures are nearly unchecked, and the cold values can be much lower still, as Si₃N₄'s was at 100 K.", "at_300_k_w_per_m_k": 1.01, "along_x_y_and_z_at_300_k_w_per_m_k": [0.955, 1.04, 1.02], "by_temperature_w_per_m_k": {"100 K": 0.481, "150 K": 0.687, "200 K": 0.834, "250 K": 0.935, "300 K": 1.01, "400 K": 1.09, "500 K": 1.14, "600 K": 1.16}}, "dielectric_response": {"method": "Perturbation theory in r²SCAN+rVV10 by our DFT code, on a shifted 2×2×2 mesh, with the ions' part from the harmonic modes at Γ. One soft mode can dominate that part in a cell.", "known_error": "These weren't themselves checked against measurements. In 356 oxide cells both constants were a median 2% above those of a method in VASP, whose static constant erred by about 25% against measured oxides. That one was 1.6 to 1.8 times too high for five of nine films with much La or Zr, and only 0.4 to 0.6 of the four highest measured constants, those of Nb₂O₅, SrTa₂O₆, LaLuO₃ and a bismuth borate.", "electronic_dielectric_constant": 4.65, "static_dielectric_constant": 20.7, "mean_born_charges_e": {"La": 4.35, "O": -2.58, "Zr": 5.13}}, "run_times": ["r²SCAN+rVV10 relaxation, perturbation theory with a field and Allen–Feldman sums in our DFT code (101 atoms): 747 s on 16 vCPUs (Intel Xeon)."]}